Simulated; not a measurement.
{"formula": "CoSO4", "space_group": "Pnma", "property": "infrared spectrum", "method": {"name": "r²SCAN+U (U = 2.3 eV on Co), from the harmonic vibrations at Γ and the Born charges, with those charges from Berry phases, and with the electronic permittivity in HSE06", "program": "dft", "known_error": "In our tests of r²SCAN on 200 measured infrared and Raman lines of 41 crystals, half of the frequencies were within 1.6% and nine in ten within 7%, soft ones worst, but no intensity was compared with a measurement; none of those tests was on a magnet."}, "notes": ["In our tests HSE06's electronic permittivity was 5% below the measured one in MnO, and 7 to 25% below PBEsol+U's in four oxides.", "By symmetry, the optical modes are 9Ag + 6B1g + 9B2g + 6B3g, seen in Raman spectra alone; 11B1u + 8B2u + 11B3u, seen in infrared spectra alone; and 9Au, seen in neither.", "The lines are at their harmonic, transverse frequencies. Stability away from Γ wasn't calculated. Intensities are areas, averaged over directions and for a mole of the formula as it's written. A relative one has the largest as 100, and is null where symmetry forbids the line. Brackets give the direction of the field that is absorbed. Only the main shares of the kinetic energy are given. A line with no motion named may still stretch bonds.", "The remaining notes are on the crystal's structure and ground state.", "In our tests on oxides, the gap in r²SCAN with a U missed measured ones by 0.5 eV on average, and was about as often too wide as too narrow.", "r²SCAN+U can choose the wrong magnetic order, or give one to a crystal that really has none."], "caution": "Some of these results are doubtful; see the notes after them.", "structure": {"cell": {"a": 8.637, "b": 6.693, "c": 4.745}, "sites": [["Co", "4a", 0, 0, 0], ["S", "4c", 0.1792, 0.25, 0.4784], ["O", "4c", 0.1259, 0.25, 0.7762], ["O", "4c", 0.3533, 0.25, 0.4621], ["O", "8d", 0.1259, 0.0665, 0.341]], "relaxed_in": "r²SCAN+U (U = 2.3 eV on Co)", "starting_structure": "a measured one from the Crystallography Open Database"}, "values": {"infrared_active_lines": 30, "strongest_line_cm-1": 1098, "its_intensity_km_per_mol": 952, "total_intensity_km_per_mol": 4171, "highest_polar_longitudinal_frequency_cm-1": 1246, "lines": [{"frequency_cm-1": 76, "symmetry": "B3u (∥ a)", "relative_intensity": 0, "raman_active": false, "kinetic_energy": "O 46%, Co 37%, S 16%"}, {"frequency_cm-1": 87, "symmetry": "Au", "relative_intensity": null, "raman_active": false, "kinetic_energy": "Co 89%"}, {"frequency_cm-1": 96, "symmetry": "B2u (∥ b)", "relative_intensity": 0, "raman_active": false, "kinetic_energy": "Co 97%"}, {"frequency_cm-1": 114, "symmetry": "B3g", "relative_intensity": null, "raman_active": true, "kinetic_energy": "O 69%, S 31%", "motion": "shifts SO₄ groups"}, {"frequency_cm-1": 125, "symmetry": "Au", "relative_intensity": null, "raman_active": false, "kinetic_energy": "Co 71%, O 29%"}, {"frequency_cm-1": 129, "symmetry": "B1u (∥ c)", "relative_intensity": 1, "raman_active": false, "kinetic_energy": "O 79%, Co 15%", "motion": "turns SO₄ groups"}, {"frequency_cm-1": 141, "symmetry": "B3u (∥ a)", "relative_intensity": 10, "raman_active": false, "kinetic_energy": "Co 64%, O 32%"}, {"frequency_cm-1": 146, "symmetry": "Au", "relative_intensity": null, "raman_active": false, "kinetic_energy": "Co 57%, O 39%"}, {"frequency_cm-1": 159, "symmetry": "Ag", "relative_intensity": null, "raman_active": true, "kinetic_energy": "O 71%, S 29%", "motion": "shifts SO₄ groups"}, {"frequency_cm-1": 159, "symmetry": "B1g", "relative_intensity": null, "raman_active": true, "kinetic_energy": "O 74%, S 26%", "motion": "shifts SO₄ groups"}, {"frequency_cm-1": 161, "symmetry": "B2g", "relative_intensity": null, "raman_active": true, "kinetic_energy": "O 100%", "motion": "turns SO₄ groups"}, {"frequency_cm-1": 162, "symmetry": "B2u (∥ b)", "relative_intensity": 1, "raman_active": false, "kinetic_energy": "Co 59%, O 41%"}, {"frequency_cm-1": 177, "symmetry": "B1u (∥ c)", "relative_intensity": 7, "raman_active": false, "kinetic_energy": "Co 80%, O 15%"}, {"frequency_cm-1": 182, "symmetry": "Au", "relative_intensity": null, "raman_active": false, "kinetic_energy": "O 65%, S 29%", "motion": "shifts SO₄ groups"}, {"frequency_cm-1": 189, "symmetry": "B2u (∥ b)", "relative_intensity": 5, "raman_active": false, "kinetic_energy": "O 58%, Co 36%"}, {"frequency_cm-1": 191, "symmetry": "B1u (∥ c)", "relative_intensity": 4, "raman_active": false, "kinetic_energy": "O 57%, Co 28%"}, {"frequency_cm-1": 193, "symmetry": "B2g", "relative_intensity": null, "raman_active": true, "kinetic_energy": "O 69%, S 31%", "motion": "shifts SO₄ groups"}, {"frequency_cm-1": 195, "symmetry": "Ag", "relative_intensity": null, "raman_active": true, "kinetic_energy": "O 77%, S 23%", "motion": "shifts SO₄ groups"}, {"frequency_cm-1": 223, "symmetry": "Ag", "relative_intensity": null, "raman_active": true, "kinetic_energy": "O 93%", "motion": "turns SO₄ groups"}, {"frequency_cm-1": 229, "symmetry": "B3u (∥ a)", "relative_intensity": 3, "raman_active": false, "kinetic_energy": "O 86%", "motion": "turns SO₄ groups"}, {"frequency_cm-1": 233, "symmetry": "Au", "relative_intensity": null, "raman_active": false, "kinetic_energy": "O 63%, Co 37%"}, {"frequency_cm-1": 234, "symmetry": "B1g", "relative_intensity": null, "raman_active": true, "kinetic_energy": "O 99%", "motion": "turns SO₄ groups"}, {"frequency_cm-1": 235, "symmetry": "B1u (∥ c)", "relative_intensity": 1, "raman_active": false, "kinetic_energy": "Co 74%, O 23%"}, {"frequency_cm-1": 235, "symmetry": "B2u (∥ b)", "relative_intensity": 2, "raman_active": false, "kinetic_energy": "O 59%, Co 35%"}, {"frequency_cm-1": 252, "symmetry": "B3g", "relative_intensity": null, "raman_active": true, "kinetic_energy": "O 97%", "motion": "turns SO₄ groups"}, {"frequency_cm-1": 256, "symmetry": "B3u (∥ a)", "relative_intensity": 5, "raman_active": false, "kinetic_energy": "Co 90%", "motion": "stretches Co–O"}, {"frequency_cm-1": 257, "symmetry": "B2g", "relative_intensity": null, "raman_active": true, "kinetic_energy": "O 67%, S 33%", "motion": "shifts SO₄ groups"}, {"frequency_cm-1": 277, "symmetry": "B3g", "relative_intensity": null, "raman_active": true, "kinetic_energy": "O 100%", "motion": "turns SO₄ groups"}, {"frequency_cm-1": 313, "symmetry": "B3u (∥ a)", "relative_intensity": 8, "raman_active": false, "kinetic_energy": "Co 51%, O 39%"}, {"frequency_cm-1": 327, "symmetry": "B1u (∥ c)", "relative_intensity": 7, "raman_active": false, "kinetic_energy": "Co 55%, O 35%"}, {"frequency_cm-1": 334, "symmetry": "B1g", "relative_intensity": null, "raman_active": true, "kinetic_energy": "O 89%", "motion": "turns SO₄ groups"}, {"frequency_cm-1": 336, "symmetry": "Au", "relative_intensity": null, "raman_active": false, "kinetic_energy": "O 65%, Co 35%", "motion": "stretches Co–O"}, {"frequency_cm-1": 352, "symmetry": "B2u (∥ b)", "relative_intensity": 10, "raman_active": false, "kinetic_energy": "O 67%, Co 32%", "motion": "turns SO₄ groups"}, {"frequency_cm-1": 435, "symmetry": "Ag", "relative_intensity": null, "raman_active": true, "kinetic_energy": "O 98%", "motion": "bends SO₄ groups"}, {"frequency_cm-1": 461, "symmetry": "B2g", "relative_intensity": null, "raman_active": true, "kinetic_energy": "O 99%", "motion": "bends SO₄ groups"}, {"frequency_cm-1": 462, "symmetry": "B3u (∥ a)", "relative_intensity": 2, "raman_active": false, "kinetic_energy": "O 89%", "motion": "bends SO₄ groups"}, {"frequency_cm-1": 466, "symmetry": "B1u (∥ c)", "relative_intensity": 2, "raman_active": false, "kinetic_energy": "O 90%", "motion": "bends SO₄ groups"}, {"frequency_cm-1": 494, "symmetry": "B1g", "relative_intensity": null, "raman_active": true, "kinetic_energy": "O 99%", "motion": "bends SO₄ groups"}, {"frequency_cm-1": 495, "symmetry": "B2u (∥ b)", "relative_intensity": 0, "raman_active": false, "kinetic_energy": "O 98%", "motion": "bends SO₄ groups"}, {"frequency_cm-1": 501, "symmetry": "Au", "relative_intensity": null, "raman_active": false, "kinetic_energy": "O 95%", "motion": "bends SO₄ groups"}, {"frequency_cm-1": 506, "symmetry": "B3g", "relative_intensity": null, "raman_active": true, "kinetic_energy": "O 100%", "motion": "bends SO₄ groups"}, {"frequency_cm-1": 580, "symmetry": "B2g", "relative_intensity": null, "raman_active": true, "kinetic_energy": "O 79%, S 21%", "motion": "bends SO₄ groups"}, {"frequency_cm-1": 585, "symmetry": "Ag", "relative_intensity": null, "raman_active": true, "kinetic_energy": "O 75%, S 25%", "motion": "bends SO₄ groups"}, {"frequency_cm-1": 587, "symmetry": "B1u (∥ c)", "relative_intensity": 9, "raman_active": false, "kinetic_energy": "O 76%, S 24%", "motion": "bends SO₄ groups"}, {"frequency_cm-1": 588, "symmetry": "B3u (∥ a)", "relative_intensity": 2, "raman_active": false, "kinetic_energy": "O 77%, S 23%", "motion": "bends SO₄ groups"}, {"frequency_cm-1": 593, "symmetry": "Ag", "relative_intensity": null, "raman_active": true, "kinetic_energy": "O 73%, S 27%", "motion": "bends SO₄ groups"}, {"frequency_cm-1": 597, "symmetry": "B3u (∥ a)", "relative_intensity": 4, "raman_active": false, "kinetic_energy": "O 70%, S 28%", "motion": "bends SO₄ groups"}, {"frequency_cm-1": 605, "symmetry": "B1u (∥ c)", "relative_intensity": 0, "raman_active": false, "kinetic_energy": "O 71%, S 26%", "motion": "bends SO₄ groups"}, {"frequency_cm-1": 606, "symmetry": "B2g", "relative_intensity": null, "raman_active": true, "kinetic_energy": "O 75%, S 25%", "motion": "bends SO₄ groups"}, {"frequency_cm-1": 674, "symmetry": "B3g", "relative_intensity": null, "raman_active": true, "kinetic_energy": "O 76%, S 24%", "motion": "bends SO₄ groups"}, {"frequency_cm-1": 682, "symmetry": "B2u (∥ b)", "relative_intensity": 17, "raman_active": false, "kinetic_energy": "O 73%, S 24%", "motion": "bends SO₄ groups"}, {"frequency_cm-1": 686, "symmetry": "B1g", "relative_intensity": null, "raman_active": true, "kinetic_energy": "O 83%, S 17%", "motion": "bends SO₄ groups"}, {"frequency_cm-1": 695, "symmetry": "Au", "relative_intensity": null, "raman_active": false, "kinetic_energy": "O 78%, S 19%", "motion": "bends SO₄ groups"}, {"frequency_cm-1": 969, "symmetry": "Ag", "relative_intensity": null, "raman_active": true, "kinetic_energy": "O 70%, S 30%", "motion": "stretches S–O"}, {"frequency_cm-1": 973, "symmetry": "B1u (∥ c)", "relative_intensity": 8, "raman_active": false, "kinetic_energy": "O 86%", "motion": "stretches S–O"}, {"frequency_cm-1": 976, "symmetry": "B3u (∥ a)", "relative_intensity": 46, "raman_active": false, "kinetic_energy": "O 82%, S 18%", "motion": "stretches S–O"}, {"frequency_cm-1": 979, "symmetry": "B2g", "relative_intensity": null, "raman_active": true, "kinetic_energy": "O 93%", "motion": "stretches S–O"}, {"frequency_cm-1": 1014, "symmetry": "Ag", "relative_intensity": null, "raman_active": true, "kinetic_energy": "O 78%, S 22%", "motion": "stretches S–O"}, {"frequency_cm-1": 1029, "symmetry": "B3u (∥ a)", "relative_intensity": 67, "raman_active": false, "kinetic_energy": "O 66%, S 33%", "motion": "stretches S–O antisymmetrically"}, {"frequency_cm-1": 1053, "symmetry": "B1u (∥ c)", "relative_intensity": 15, "raman_active": false, "kinetic_energy": "O 62%, S 37%", "motion": "stretches S–O antisymmetrically"}, {"frequency_cm-1": 1086, "symmetry": "B2g", "relative_intensity": null, "raman_active": true, "kinetic_energy": "O 58%, S 42%", "motion": "stretches S–O antisymmetrically"}, {"frequency_cm-1": 1087, "symmetry": "Ag", "relative_intensity": null, "raman_active": true, "kinetic_energy": "O 65%, S 35%", "motion": "stretches S–O antisymmetrically"}, {"frequency_cm-1": 1098, "symmetry": "B1u (∥ c)", "relative_intensity": 100, "raman_active": false, "kinetic_energy": "O 65%, S 35%", "motion": "stretches S–O antisymmetrically"}, {"frequency_cm-1": 1120, "symmetry": "B3u (∥ a)", "relative_intensity": 15, "raman_active": false, "kinetic_energy": "O 62%, S 37%", "motion": "stretches S–O antisymmetrically"}, {"frequency_cm-1": 1151, "symmetry": "B2u (∥ b)", "relative_intensity": 86, "raman_active": false, "kinetic_energy": "O 60%, S 40%", "motion": "stretches S–O antisymmetrically"}, {"frequency_cm-1": 1174, "symmetry": "Au", "relative_intensity": null, "raman_active": false, "kinetic_energy": "O 57%, S 43%", "motion": "stretches S–O antisymmetrically"}, {"frequency_cm-1": 1179, "symmetry": "B2g", "relative_intensity": null, "raman_active": true, "kinetic_energy": "O 60%, S 40%", "motion": "stretches S–O antisymmetrically"}, {"frequency_cm-1": 1184, "symmetry": "B3g", "relative_intensity": null, "raman_active": true, "kinetic_energy": "O 59%, S 41%", "motion": "stretches S–O antisymmetrically"}, {"frequency_cm-1": 1215, "symmetry": "B1g", "relative_intensity": null, "raman_active": true, "kinetic_energy": "O 56%, S 44%", "motion": "stretches S–O antisymmetrically"}]}, "ground_state": {"method": "r²SCAN+U", "program": "dft", "energy_above_hull_meV_per_atom": 0, "magnetic_order": "antiferromagnetic"}, "notes_on_the_results": {"notes": ["The second strongest line, at 1151 cm⁻¹, is 86% as strong as the strongest, so a small error could make them change places.", "The Born charges, as means over directions and each element's atoms, are 2.46 for Co, 4.00 for S and −1.61 for O."]}, "run_times": {"this_property": ["r²SCAN+U finite-difference Γ-point phonons with their ground state (24 atoms, 36 k-points, spin-polarised): 34 min on 16 vCPUs (AMD EPYC).", "r²SCAN+U single point with Berry-phase polarisation, 22 runs (24 atoms, 60 k-points, spin-polarised): 52 s to 2.6 min each on 16 vCPUs, summing to 39 min.", "HSE06 single point (24 atoms, 12 k-points, spin-polarised): 2.8 min on 16 vCPUs (AMD EPYC).", "HSE06 DFPT permittivity and Born charges with their ground state (24 atoms, 12 k-points, spin-polarised): 9.0 min on 16 vCPUs (AMD EPYC).", "Together these used 23 vCPU-hours."]}}